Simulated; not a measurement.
{"layers_of": "SiH3", "formula": "SiH3", "series": "Only the coverage changes.", "face": "Mo(321)", "about": "Part of a network of reactions for the thermal atomic layer deposition of Mo on itself. The slab was cut from the crystal at rev-vdW-DF2's lattice (a = 3.149 Å), and is 8.2 Å thick, with its lowest 45% of atoms held. It has narrow (110) terraces, between close-packed steps. In rev-vdW-DF2's tests of this slab with Cl, CO and an adatom, a finer k-mesh than the energies' moved an energy of adsorption by up to 0.02 eV (0.9%), a wider cell (where the site was the same) by 0.010 eV (0.5%), and more held layers by 0.007 eV (0.4%), where the percentages are of those energies' mean size.", "method": "Plane-wave PAW DFT in our DFT code. rev-vdW-DF2 made the structures and vibrations, from starts that learned potentials proposed, and r²SCAN+rVV10, optB88-vdW and RPBE are single points on those structures. optB88-vdW is close kin to rev-vdW-DF2, so their agreement shows little. RPBE has no dispersion, so it binds large fragments too weakly, to the slab and to each other. A star marks what is adsorbed. Energies are electronic, with no zero-point energy unless they say so. PET-MAD ran with D3 dispersion. The slab is Mo66, with its lowest 30 atoms held, in a cell of 1.11 nm² by 25 Å, with a dipole correction. Its k-mesh is 2×2 shifted for structures and 3×3 for energies, which are extrapolated from a Gaussian smearing of 0.2 eV. Each energy had a search for lower electronic states. rev-vdW-DF2's also tested for a magnet, and the other methods have spin only where it found one. Each layer is the lowest that was found with every copy whole and touching the slab, and with no atom of the slab over about 1.8 Å from its site. It has to repeat with the cell, so an order that doesn't fit is missed. Copies may not come within bonding distance, of about 1.25 single bonds, except by metal, Si or B atoms, or as bare P. Nothing here tests a layer against breaking up, or against a compound of the film.", "known_errors": ["Against 9 binding energies of H, O and small molecules on Ru, Rh and Ir, derived from measurements, the mean absolute error was 0.33 eV (29% of the mean size) in rev-vdW-DF2, 0.49 (43%) in r²SCAN+rVV10, 0.33 (29%) in optB88-vdW and 0.29 (25%) in RPBE. In rev-vdW-DF2, all of them were too strong. RPBE's error is mostly that of NH₃ and two alkanes, which it binds too weakly or not at all. In rev-vdW-DF2, 7 differences between them of over 0.2 eV (0.61 on average) were 25% off, and 100% had the right sign. So rev-vdW-DF2 missed our pass mark (0.2 eV and 25%, with differences under 50% off and 85% right in sign). Trends between faces are barely tested. No measured case had a halogen, a precursor or a large ligand, or was on Mo or a compound.", "Against the 7 densest layers seen in vacuum on Ru and Rh, the mean absolute error was 0.10 of a layer (17% of the mean size) in rev-vdW-DF2, 0.14 (23%) in r²SCAN+rVV10, 0.10 (17%) in optB88-vdW and 0.08 (14%) in RPBE. Ours end where one more molecule binds by under 30 kT, partly at assumed temperatures, and Cl's and Br's were 56% and 31% too dense in rev-vdW-DF2, though slow sticking may limit the measured ones. Against 2 measured falls of binding with coverage on Ru, the mean absolute error was 0.18 eV (41% of the mean size) in rev-vdW-DF2, 0.15 (34%) in r²SCAN+rVV10, 0.18 (40%) in optB88-vdW and 0.07 (16%) in RPBE. So rev-vdW-DF2 met our pass mark (20% in the layers, and 0.2 eV and 50% in the falls). No measured case was of a large ligand, or on Mo or a compound.", "For 42 random fragments and faces, a search twice as long from another seed differed by 0.010 eV a copy on average over 216 counts (4% of their mean change with coverage), and 0.24 at worst, where no atom of the slab had moved by over 0.8 Å. Where one had, it was 0.037 eV a copy on average over 69 counts (11% of their mean change with coverage), and 0.23 at worst.", "In 54 random cases with no spin in the narrower cells, VASP's r²SCAN+rVV10 gave the changes in a copy's mean energy with coverage within 0.011 eV of this program's on average (2.4% of their mean size), and 0.05 eV at worst."], "search": "At each count the learned potential PET-MAD began 64 to 96 relaxations, of ordered and random arrangements and of changes to the lowest. Another learned potential also ranked the lowest, with short anneals. DFT relaxed up to 4 of each count, and a lower one may exist.", "reaction": "SiH4(g) → SiH3* + 0.5 H2(g)", "how_to_read": "A further copy's energy is the mean for those added since the row before. Structures have z from the clean slab's highest atom, and leave out H. Distances between copies leave out H. Only the last listed copy vibrates, with everything else still, and it needn't be a typical one.", "clean_face_in_rev-vdW-DF2": {"sides_Å": [[9.96, 0.0], [-1.99, 11.18]], "repeats_of_its_smallest_cell": 6, "work_function_eV": 4.45, "highest_atoms_Å": "Mo 5.02 -0.02 -2.32; Mo 5.02 9.29 -2.31; Mo 3.02 1.84 -2.32; Mo 7.01 7.43 -2.32; Mo -0.96 5.56 -2.31; Mo 1.03 3.70 -2.32; Mo 6.00 2.38 -1.45; Mo 7.99 0.52 -1.45; Mo 4.01 4.24 -1.45; Mo 7.99 9.83 -1.45; Mo 0.03 7.97 -1.45; Mo 2.02 6.10 -1.45; Mo 0.97 10.40 -0.74; Mo 2.96 8.54 -0.74; Mo 0.97 1.08 -0.74; Mo 4.95 6.67 -0.74; Mo 6.94 4.81 -0.74; Mo 8.93 2.95 -0.74; Mo 3.97 10.88 0.00; Mo 5.96 9.02 0.00; Mo 3.96 1.57 0.00; Mo 7.95 7.16 0.00; Mo -0.02 5.30 0.00; Mo 1.97 3.43 0.00"}, "layers": [{"copies": 1, "per_nm²": 0.9, "each_further_copy_eV": {"rev-vdW-DF2": -2.44, "r²SCAN+rVV10": -2.74, "optB88-vdW": -2.24, "RPBE": -1.89, "range": "0.85 eV, 37% of their mean size (0.50 eV without RPBE)", "signs": "agree"}, "in_rev-vdW-DF2": {"copies_by_their_bonds": {"H to 1 Mo (×2); Si to 6 Mo": 1}, "bonds_to_the_slab_Å": {"H–Mo": "1.86 to 1.88", "Si–Mo": "2.53 to 3.12"}, "mean_bader_charge_e": -0.6, "work_function_eV": 4.53, "largest_move_of_a_slab_atom_Å": 0.12, "the_last_copy's_wavenumbers_cm-1": "164 221 292 387 441 575 659 1108 1137 1364 1427 2055", "structure_Å": "Si 0.92 7.72 0.85"}}, {"copies": 3, "per_nm²": 2.7, "each_further_copy_eV": {"rev-vdW-DF2": -2.47, "r²SCAN+rVV10": -2.79, "optB88-vdW": -2.27, "RPBE": -1.91, "range": "0.88 eV, 37% of their mean size (0.52 eV without RPBE)", "signs": "agree"}, "mean_of_all_copies_eV": {"rev-vdW-DF2": -2.46, "r²SCAN+rVV10": -2.78, "optB88-vdW": -2.26, "RPBE": -1.9}, "in_rev-vdW-DF2": {"copies_by_their_bonds": {"H to 1 Mo (×2); Si to 6 Mo": 3}, "bonds_to_the_slab_Å": {"H–Mo": "1.85 to 1.88", "Si–Mo": "2.54 to 3.14"}, "to_the_nearest_other_copy_Å": "5.45", "mean_bader_charge_e": -0.61, "work_function_eV": 4.65, "largest_move_of_a_slab_atom_Å": 0.11, "the_last_copy's_wavenumbers_cm-1": "157 221 288 379 428 585 655 1041 1104 1358 1436 2057", "structure_Å": "Si 0.99 7.71 0.85; Si 6.96 11.44 0.85; Si 4.97 3.98 0.85"}}, {"copies": 4, "per_nm²": 3.6, "each_further_copy_eV": {"rev-vdW-DF2": -1.83, "r²SCAN+rVV10": -1.94, "optB88-vdW": -1.67, "RPBE": -1.15, "range": "0.79 eV, 48% of their mean size (0.27 eV without RPBE)", "signs": "agree"}, "mean_of_all_copies_eV": {"rev-vdW-DF2": -2.3, "r²SCAN+rVV10": -2.57, "optB88-vdW": -2.12, "RPBE": -1.72}, "in_rev-vdW-DF2": {"copies_by_their_bonds": {"H to 1 Mo (×2); Si to 6 Mo": 2, "H to 1 Mo (×2); Si to 3 Mo": 2}, "bonds_to_the_slab_Å": {"H–Mo": "1.85 to 1.89", "Si–Mo": "2.50 to 3.14"}, "to_the_nearest_other_copy_Å": "3.81 to 4.53", "mean_bader_charge_e": -0.52, "work_function_eV": 4.63, "largest_move_of_a_slab_atom_Å": 0.22, "the_last_copy_is_bonded": "H to 1 Mo (×2); Si to 6 Mo", "the_last_copy's_wavenumbers_cm-1": "180 227 287 405 449 603 658 1089 1146 1374 1443 2078", "structure_Å": "Si 6.86 2.23 0.86; Si -1.79 10.30 0.94; Si 5.96 6.89 1.54; Si 0.98 7.70 0.87"}}, {"copies": 5, "per_nm²": 4.5, "each_further_copy_eV": {"rev-vdW-DF2": -2.02, "r²SCAN+rVV10": -2.38, "optB88-vdW": -1.79, "RPBE": -1.44, "range": "0.94 eV, 49% of their mean size (0.59 eV without RPBE)", "signs": "agree"}, "mean_of_all_copies_eV": {"rev-vdW-DF2": -2.25, "r²SCAN+rVV10": -2.53, "optB88-vdW": -2.05, "RPBE": -1.66}, "in_rev-vdW-DF2": {"copies_by_their_bonds": {"H to 1 Mo (×2); Si to 6 Mo": 3, "H to 1 Mo (×2); Si to 3 Mo": 2}, "bonds_to_the_slab_Å": {"H–Mo": "1.82 to 1.87", "Si–Mo": "2.49 to 3.18"}, "to_the_nearest_other_copy_Å": "3.34 to 4.48", "mean_bader_charge_e": -0.52, "work_function_eV": 4.66, "largest_move_of_a_slab_atom_Å": 0.22, "the_last_copy_is_bonded": "H to 1 Mo (×2); Si to 6 Mo", "the_last_copy's_wavenumbers_cm-1": "144 243 291 359 449 638 737 905 1190 1454 1525 2074", "structure_Å": "Si 4.92 3.93 0.86; Si 5.91 7.03 1.59; Si 9.99 3.50 1.68; Si 0.94 7.80 0.86; Si 9.01 0.20 0.84"}}, {"copies": 6, "per_nm²": 5.4, "each_further_copy_eV": {"rev-vdW-DF2": -1.89, "r²SCAN+rVV10": -1.95, "optB88-vdW": -1.71, "RPBE": -1.07, "range": "0.88 eV, 53% of their mean size (0.24 eV without RPBE)", "signs": "agree"}, "mean_of_all_copies_eV": {"rev-vdW-DF2": -2.19, "r²SCAN+rVV10": -2.43, "optB88-vdW": -1.99, "RPBE": -1.56}, "in_rev-vdW-DF2": {"copies_by_their_bonds": {"H to 1 Mo (×2); Si to 6 Mo": 2, "H to 1 Mo (×2); Si to 3 Mo": 2, "H to 1 Mo (×2); Si to 5 Mo": 2}, "bonds_to_the_slab_Å": {"H–Mo": "1.82 to 1.91", "Si–Mo": "2.48 to 3.17"}, "to_the_nearest_other_copy_Å": "3.36 to 3.63", "mean_bader_charge_e": -0.47, "work_function_eV": 4.63, "largest_move_of_a_slab_atom_Å": 0.19, "the_last_copy_is_bonded": "H to 1 Mo (×2); Si to 5 Mo", "the_last_copy's_wavenumbers_cm-1": "153 225 293 469 519 642 709 1117 1221 1306 1355 2117", "structure_Å": "Si 6.92 2.11 0.85; Si 0.95 7.70 0.85; Si 7.81 5.26 1.62; Si 1.84 10.85 1.62; Si 8.27 10.25 0.96; Si 4.29 4.66 0.96"}}, {"copies": 7, "per_nm²": 6.3, "each_further_copy_eV": {"rev-vdW-DF2": -1.42, "r²SCAN+rVV10": -1.57, "optB88-vdW": -1.27, "RPBE": -0.79, "range": "0.78 eV, 62% of their mean size (0.30 eV without RPBE)", "signs": "agree"}, "mean_of_all_copies_eV": {"rev-vdW-DF2": -2.08, "r²SCAN+rVV10": -2.31, "optB88-vdW": -1.89, "RPBE": -1.45}, "in_rev-vdW-DF2": {"copies_by_their_bonds": {"H to 1 Mo (×2); Si to 3 Mo": 2, "H to 1 Mo (×2); Si to 5 Mo": 2, "H to 1 Mo (×2); Si to 6 Mo": 2, "H to 1 Mo; Si to 2 Mo": 1}, "bonds_to_the_slab_Å": {"H–Mo": "1.79 to 1.90", "Si–Mo": "2.48 to 3.18"}, "to_the_nearest_other_copy_Å": "2.89 to 3.70", "contacts_of_bonding_length_between_copies": {"Si–Si": 1}, "mean_bader_charge_e": -0.42, "work_function_eV": 4.71, "largest_move_of_a_slab_atom_Å": 0.22, "the_last_copy_is_bonded": "H to 1 Mo; Si to 2 Mo", "the_last_copy's_wavenumbers_cm-1": "142 191 300 460 558 650 711 963 1263 1375 2091 2106", "structure_Å": "Si 1.84 1.51 1.63; Si 8.27 0.91 0.96; Si -1.05 9.59 0.84; Si 2.29 6.49 0.92; Si 4.94 3.91 0.83; Si 6.02 7.29 1.72; Si 8.41 5.74 2.24"}}, {"copies": 8, "per_nm²": 7.2, "each_further_copy_eV": {"rev-vdW-DF2": -1.13, "r²SCAN+rVV10": -1.26, "optB88-vdW": -0.98, "RPBE": -0.51, "range": "0.75 eV, 77% of their mean size (0.28 eV without RPBE)", "signs": "agree"}, "mean_of_all_copies_eV": {"rev-vdW-DF2": -1.96, "r²SCAN+rVV10": -2.18, "optB88-vdW": -1.78, "RPBE": -1.33}, "in_rev-vdW-DF2": {"copies_by_their_bonds": {"H to 1 Mo (×2); Si to 3 Mo": 2, "H to 1 Mo (×2); Si to 6 Mo": 2, "H to 1 Mo; Si to 2 Mo": 2, "H to 1 Mo (×2); Si to 5 Mo": 2}, "bonds_to_the_slab_Å": {"H–Mo": "1.79 to 1.90", "Si–Mo": "2.45 to 3.16"}, "to_the_nearest_other_copy_Å": "2.85 to 3.66", "contacts_of_bonding_length_between_copies": {"Si–Si": 1}, "mean_bader_charge_e": -0.38, "work_function_eV": 4.71, "largest_move_of_a_slab_atom_Å": 0.26, "the_last_copy_is_bonded": "H to 1 Mo (×2); Si to 5 Mo", "the_last_copy's_wavenumbers_cm-1": "170 247 300 480 569 669 753 1222 1317 1356 1406 2092", "structure_Å": "Si 6.04 7.24 1.73; Si -1.05 9.59 0.84; Si 8.41 5.74 2.25; Si 2.64 11.16 2.27; Si 4.93 3.95 0.83; Si 1.61 1.65 1.64; Si 8.35 0.87 0.90; Si 2.28 6.47 0.92"}}, {"copies": 9, "per_nm²": 8.1, "each_further_copy_eV": {"rev-vdW-DF2": -0.18, "r²SCAN+rVV10": -0.32, "optB88-vdW": 0.19, "RPBE": 0.51, "range": "0.83 eV, 277% of their mean size (0.51 eV without RPBE)", "signs": "differ"}, "mean_of_all_copies_eV": {"rev-vdW-DF2": -1.76, "r²SCAN+rVV10": -1.97, "optB88-vdW": -1.56, "RPBE": -1.13}, "in_rev-vdW-DF2": {"copies_by_their_bonds": {"H to 1 Mo (×2); Si to 5 Mo": 4, "H to 1 Mo; Si to 2 Mo": 3, "H to 1 Mo (×2); Si to 6 Mo": 1, "H to 1 Mo (×2); Si to 3 Mo": 1}, "bonds_to_the_slab_Å": {"H–Mo": "1.77 to 1.90", "Si–Mo": "2.43 to 3.16"}, "to_the_nearest_other_copy_Å": "2.76 to 3.52", "contacts_of_bonding_length_between_copies": {"Si–Si": 3}, "mean_bader_charge_e": -0.36, "work_function_eV": 4.81, "largest_move_of_a_slab_atom_Å": 0.29, "the_last_copy_is_bonded": "H to 1 Mo; Si to 2 Mo", "the_last_copy's_wavenumbers_cm-1": "138 218 286 379 530 636 733 940 1339 1380 2081 2101", "structure_Å": "Si 0.81 7.91 0.84; Si 3.01 5.85 0.81; Si 1.57 10.87 1.63; Si -1.61 10.17 0.89; Si 7.14 2.00 0.82; Si 5.10 4.05 0.82; Si 0.42 3.83 2.25; Si 4.67 9.34 2.30; Si 8.48 5.89 2.33"}}, {"copies": 12, "per_nm²": 10.8, "each_further_copy_eV": {"rev-vdW-DF2": 0.89, "r²SCAN+rVV10": 0.75, "optB88-vdW": 1.1, "RPBE": 1.56, "range": "0.81 eV, 75% of their mean size (0.35 eV without RPBE)", "signs": "agree"}, "mean_of_all_copies_eV": {"rev-vdW-DF2": -1.1, "r²SCAN+rVV10": -1.29, "optB88-vdW": -0.89, "RPBE": -0.46}, "in_rev-vdW-DF2": {"copies_by_their_bonds": {"H to 1 Mo; Si to 2 Mo": 3, "Si to 2 Mo": 3, "H to 1 Mo (×2); Si to 5 Mo": 3, "H to 1 Mo (×2); Si to 6 Mo": 3}, "bonds_to_the_slab_Å": {"H–Mo": "1.76 to 1.79", "Si–Mo": "2.53 to 3.18"}, "to_the_nearest_other_copy_Å": "2.39 to 2.71", "contacts_of_bonding_length_between_copies": {"H–Si": 6, "Si–Si": 9}, "mean_bader_charge_e": -0.28, "work_function_eV": 4.86, "largest_move_of_a_slab_atom_Å": 0.28, "the_last_copy_is_bonded": "H to 1 Mo (×2); Si to 6 Mo", "the_last_copy's_wavenumbers_cm-1": "233 239 296 415 629 653 753 925 1207 1636 1663 2035", "structure_Å": "Si 0.39 4.02 2.53; Si 4.59 9.35 2.49; Si 6.37 7.75 2.53; Si 2.60 1.89 2.49; Si 4.38 0.30 2.53; Si 8.57 5.62 2.49; Si 1.09 7.70 0.79; Si 7.06 2.08 0.78; Si 9.06 0.25 0.79; Si 3.07 5.81 0.78; Si 5.07 3.98 0.79; Si -0.91 9.53 0.78"}}], "denser_layers": "With 13 copies PET-MAD's relaxations left no such layer: a copy broke up (32 starts). DFT didn't try that count. So the last row is where the search ended, and a real layer may saturate before or after it.", "lower_structures": ["In rev-vdW-DF2, with 4 in the cell, a start in which a copy broke up ended 0.79 eV a cell lower, so that layer is at best metastable.", "In rev-vdW-DF2, with 5 in the cell, a start in which a copy broke up ended 0.22 eV a cell lower, so that layer is at best metastable.", "In rev-vdW-DF2, with 6 in the cell, a start in which a copy broke up ended 0.27 eV a cell lower, so that layer is at best metastable.", "In rev-vdW-DF2, with 7 in the cell, a start in which a copy broke up ended 0.87 eV a cell lower, so that layer is at best metastable."], "whether_the_methods_agree_on_further_copies": {"margin_eV": 0.05, "on_each_member's_sign": {"agree": 8, "disagree": 1}, "on_each_pair's_order": {"agree": 34, "disagree": 1, "too_close_to_tell": 1}}, "notes_on_the_results": {"doubts": ["The layer of 10 has no energy. In DFT a copy broke up."]}, "run_times": ["a search for a fragment's layers with the learned potential PET-MAD (138 atoms): 5,154 s on 16 vCPUs (AMD EPYC).", "anneals by molecular dynamics, and relaxations with a learned potential, and not DFT, 10 runs (70 to 114 atoms): 29 to 146 s each on one shared H100.", "relaxations with a learned potential, and not DFT, 10 runs (70 to 114 atoms): 1 s each on one shared H100.", "rev-vdW-DF2 relaxation of a slab in our DFT code, 37 runs (66 to 114 atoms): 29 to 699 s each on 16 vCPUs (AMD EPYC, Intel Xeon).", "rev-vdW-DF2 single point on a slab in our DFT code, with a search for lower electronic states, 11 runs (66 to 114 atoms): 16 to 1,083 s each on 16 vCPUs (AMD EPYC, Intel Xeon).", "r²SCAN+rVV10 single point on a slab in our DFT code, with a search for lower electronic states, 10 runs (66 to 114 atoms): 117 to 740 s each on 16 vCPUs (AMD EPYC).", "optB88-vdW single point on a slab in our DFT code, with a search for lower electronic states, 10 runs (66 to 114 atoms): 36 to 233 s each on 16 vCPUs (AMD EPYC, Intel Xeon).", "RPBE single point on a slab in our DFT code, with a search for lower electronic states, 10 runs (66 to 114 atoms): 34 to 78 s each on 16 vCPUs (AMD EPYC).", "rev-vdW-DF2 force constants of an adsorbate by finite differences in our DFT code, 9 runs (70 to 114 atoms): 331 to 641 s each on 16 vCPUs (AMD EPYC)."]}